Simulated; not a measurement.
{"formula": "HgNiPuO6", "space_group": "C2/c", "property": "effective masses", "method": {"name": "r²SCAN+U without spin–orbit coupling or phonons, as the bare bands' conductivity masses, averaged over each edge's carriers at 300 K", "program": "The DFT code and BoltzTraP2 26.3.1"}, "notes": ["A carrier's mass is the harmonic mean over directions.", "The distance to the next band is the least at one k-point, among the states within 0.1 eV of the edge.", "The moments are held in their order, which a real crystal may have lost at 300 K. Another order, even of nearly the same energy, can halve or double a heavy mass.", "Values are capped at 50 mₑ. A heavier mass is only rough, and the interpolation's noise can make it far too light.", "These masses can depend strongly on the U, and with the same U two codes differed by a quarter in one of our tests. Real carriers in such a crystal may hop as small polarons, which are left out.", "In reality an actinide's 5f bands are much changed by spin–orbit coupling and by correlation, which are left out, so the figures for any edge that is made of them are only a rough guide.", "The remaining notes are on the crystal's structure and ground state.", "A partly filled 5f shell has several states in r²SCAN, and a calculation can end in one that is up to 0.1 eV per atom above the lowest, with another gap and another ranking of the magnetic orders. An order of the 5f electrons can distort a crystal far more here than it really does: in our tests it strained a cubic one by 3.5%.", "r²SCAN puts the filled 5f levels of plutonium too high and the empty ones too low, so the real gap may be much wider than r²SCAN's, as it was by 1.5 to 2 eV in our tests of three dioxides.", "With spin–orbit coupling a gap in r²SCAN+U is usually too narrow, so it needn't be nearer the real one than the gap without.", "r²SCAN+U can choose the wrong magnetic order, or give one to a crystal that really has none."], "caution": "Some of these results are doubtful; see the notes after them.", "structure": {"cell": {"a": 5.564, "b": 8.679, "c": 10.279, "beta": 91.03}, "sites": [["Hg", "4a", 0, 0, 0], ["Ni", "4e", 0, 0.2699, 0.25], ["Pu", "4e", 0, 0.6063, 0.25], ["O", "8f", 0.1114, 0.435, 0.1457], ["O", "8f", 0.1507, 0.1251, 0.1451], ["O", "8f", 0.153, 0.246, 0.6464]], "relaxed_in": "r²SCAN+U (U = 2.4 eV on Ni)", "starting_structure": "a calculated one from the Alexandria database"}, "values": {"electron_mass_mₑ": 11, "electron_masses_by_direction_mₑ": {"along b": 5.6, "at 12° from [10−1]": 12, "at 21° from [101]": "over 50"}, "electron_density_of_states_mass_mₑ": 9.6, "effective_density_of_conduction_states_at_300_K_per_cm3": 7.4e+20, "distance_to_the_next_conduction_band_of_its_spin_eV": 0.0, "hole_mass_mₑ": 4.5, "hole_masses_by_direction_mₑ": {"at 5° from [101]": 3.4, "along b": 4.1, "at 23° from a": 8.2}, "hole_density_of_states_mass_mₑ": 6.9, "effective_density_of_valence_states_at_300_K_per_cm3": 4.5e+20, "distance_to_the_next_valence_band_of_its_spin_eV": 0.0}, "ground_state": {"method": "r²SCAN+U", "program": "dft", "energy_above_hull_meV_per_atom": 91, "magnetic_order": "antiferromagnetic", "kind_of_order_is_decided_in_this_method": false}, "notes_on_the_results": {"notes": ["Electrons: 5.61 mₑ along b, 12.3 at 12° from [10−1] and 66 at 21° from [101], with a harmonic mean of 10.9. Their density-of-states mass, with all bands and valleys, is 9.56 mₑ. At the edge's own wavevector, the next band of its spin lies 0.10 eV higher. Among the states within 0.1 eV of the edge, that vertical distance falls to zero.", "The gap of these bands, 1.00 eV, is well under HSE06's, 2.30, so their edges may be other states than the real ones, or have other shapes.", "The magnetic cell is twice as large as the crystal's primitive cell. That folds the bands, so the next band can be the same one, brought from another wavevector.", "The remaining notes are on the crystal's structure and ground state.", "The crystal's relaxation began in space group P-31c with 18 atoms in the primitive cell, and didn't keep that symmetry.", "The ground state's moments on plutonium are the spins alone, without the orbital moments that spin–orbit coupling brings. The real moments on plutonium, and their order, may be quite different, or they may vanish.", "Against the structure on which the magnetic orders were first compared, the lowest one's relaxation strains the crystal by up to 5.5% and shifts atoms by up to 0.61 Å.", "The ground state's band edges weren't searched for again with spin–orbit coupling, so its gap with that may be too wide."], "on_the_method": {"known_error": "We have no test on magnets or on bands as narrow as its electrons' and holes', whose masses depend strongly on the functional and the U, and whose real carriers often hop as small polarons."}}, "run_times": {"this_property": ["r²SCAN+U single point with band energies, 8 runs (36 atoms, 90 k-points, spin-polarised): from 2.6 min (bands at 13 k-points) to 10 min (bands at 249 k-points) on 16 vCPUs (Intel Xeon), summing to 54 min.", "BoltzTraP2, band interpolation and Boltzmann transport (36 atoms, 20 bands, 535 irreducible k-points): 16 s on 4 vCPUs (AMD EPYC).", "Together these used 14 vCPU-hours."]}}